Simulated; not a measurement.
{"formula": "MgPtIn4", "space_group": "I4/mcm", "property": "Bader charges", "method": {"name": "r²SCAN, with Bader's analysis of the density", "program": "our DFT code", "known_error": "In our tests on over 100 crystals, our DFT code's and VASP's mean charges of an element differed by 0.01 e in the median, and by about 0.3 e at most, in perchlorates, where our DFT code's match a calculation with all the electrons."}, "notes": ["A Bader charge is not an oxidation state: in a salt it's usually smaller, and in an alloy it also counts how the atoms share the space.", "Our own script averages the atoms' charges, and gives any maximum of the density on a bond between two like atoms of a non-metal or metalloid to those atoms.", "Electrons between the atoms, as in an electride, count as an atom's unless the density has a maximum there.", "The values leave out spin–orbit coupling."], "caution": "The crystal's structure or ground state is in some doubt; see the notes after the results.", "values": {"mean_charges_e": {"Mg": 1.55, "Pt": -1.75, "In": 0.05}, "mean_basin_volumes_Å3": {"Mg": 6.6, "Pt": 27.1, "In": 24.7}}, "structure": {"cell": {"a": 6.956, "c": 10.961}, "sites": [["Mg", "4c", 0, 0, 0], ["Pt", "4a", 0, 0, 0.25], ["In", "16l", 0.154, 0.654, 0.1403]], "relaxed_in": "r²SCAN", "starting_structure": "a calculated one from the Alexandria database"}, "ground_state": {"method": "r²SCAN", "program": "our DFT code", "energy_above_hull_meV_per_atom": 8, "magnetic_order": "none"}, "notes_on_the_results": {"notes": ["The remaining notes are on the crystal's structure and ground state.", "Learned potentials relaxed some other structures of this formula and put them higher, and DFT didn't calculate them, so one may still be lower."]}, "run_times": {"this_property": ["Our DFT code, r²SCAN single point with Bader charges (12 atoms, 7×7×7 k-mesh): 32 s on 4 vCPUs (AMD EPYC)."]}}